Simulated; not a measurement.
{"material": "BaZrO₃/SrSnO₃ on BaSnO₃(001)", "family": "junctions of perovskite oxides", "design": {"substrate": "BaSnO3", "face": "001", "first": "BaZrO3", "second": "SrSnO3"}, "junction": "BaZrO₃/SrSnO₃ on BaSnO₃(001)", "structure": "perovskite", "substrate": "BaSnO₃", "face": "(001)", "method": {"program": "dft", "version": "0.2.0 for most permittivities and relaxations of superlattices", "settings": "PAW at 520 eV. Each layer is relaxed in r²SCAN as a strained bulk crystal. Its band edges are those of a dielectric-dependent hybrid, which is PBE0 with its share of exact exchange set once to the inverse of the layer's electronic permittivity in r²SCAN. r²SCAN adds the shifts from a finer k-mesh and from spin–orbit coupling. The potentials at the atoms of an r²SCAN superlattice line up the two layers, whose middles are held while the interfaces relax, and the barriers are the mean of its two interfaces'."}, "check_against_measurements": {"summary": "The barrier for holes was compared with five measured junctions (Schafranek et al., 2011; Treske et al., 2015; Baniecki et al., 2017; Kim et al., 2019; Hoffmann et al., 2026), which are too few for a verdict. Two of the five are photoemission values that their authors think 0.3 and 0.4 eV too small, and two more junctions were left out since laboratories disagree. Its mean error was 0.58 eV in a value, more than the measured values' mean size of 0.34 eV, and 0.43 eV in a change between two junctions, which beats predicting no change (0.73 eV) only through one of the five. Two barriers calculated as 1.1 eV were measured as 0.16 and 0.30 eV, and one calculated as −0.54 eV as 0.15 eV. HSE06, which hadn't been chosen beforehand, did better on the same five, with 0.37 eV in a value and 0.16 eV in a change. The barrier for electrons did worse than predicting no change, with a mean error of 1.2 eV on six junctions, whose values were derived from valence offsets and gaps, or from tunnelling fits that their authors call underestimates (Kim et al., 2017 and 2019; Cho et al., 2021). Alloys and the gaps are unchecked.", "properties": {"barrier for holes": {"bar": "missed, with too few cases, an error in a change of 0.43 eV, against a bar of 0.35 and 0.73 for predicting no change, and an error in a value of 0.58 eV, against a bar of 0.17", "least_change_taken_as_resolved": "0.75 eV"}}, "failed": {"barrier for electrons": "an error in a change of 0.83 eV, against a bar of 0.13 and 0.27 for predicting no change"}}, "warnings": "An alloy is one small ordered cell, the interfaces are undoped, and the atoms don't vibrate. Whether a layer could be grown, or would relax its strain, separate or take another structure, is untested. Each bulk layer keeps a centre of inversion, so a ferroelectric is calculated unpolarised. The superlattice's free planes can polarise. In five junctions with a titanate, barring their moves in the plane changed the r²SCAN line-up by up to 0.05 eV. Relaxed in the DFT code's r²SCAN, eleven alloys' lattice constants lay from 0.1% below to 0.8% above the interpolated ones, so an alloy's strains can be out by that much. Two B cations in equal amounts are in rock-salt order, whose gap may be far from a random alloy's. The layers share an AO plane at one interface and a BO₂ plane at the other, and the barriers are the mean of the two. Those planes leave no charge even where the cations' valences differ, so any electron gas is left out.", "definitions": "The barrier for electrons is the second layer's conduction edge less the first's, and that for holes is the first's valence edge less the second's. Of the four methods, the last is the result, and the only one that the check against measurements speaks of. The substrate only sets the lattice in the plane. Strain is positive under tension, against a lattice that in an alloy is interpolated linearly between calculated ones.", "barriers_from_the_first_layer_into_the_second_eV": {"r²SCAN": {"electrons": -1.456, "holes": -0.006}, "HSE06": {"electrons": -1.622, "holes": 0.071}, "dielectric-dependent hybrid": {"electrons": -1.582, "holes": 0.215}, "that hybrid with spin–orbit coupling": {"electrons": -1.554, "holes": 0.217}}, "calculated_alignment": "staggered (type II)", "layers": [{"material": "BaZrO₃", "is_an_ordered_model_of_an_alloy": false, "strains_along_the_cell_vectors_in_the_plane_percent": [-1.77, -1.77], "principal_strains_in_the_plane_percent": [-1.77, -1.77], "strain_along_the_growth_percent": 1.16, "mean_bonds_A": {"Zr–O": 2.094}, "mean_B_O_B_angles_degrees": {"in the plane": 167.8, "across the plane": 179.9}, "electronic_permittivity_r2scan": 4.5, "share_of_exact_exchange": 0.222, "orbitals_of_the_edges_r2scan": {"valence": {"O 2p": 0.99}, "conduction": {"O 2p": 0.009, "Zr 4d": 0.991}}, "gap_eV": {"r²SCAN": 3.818, "HSE06": 4.793, "dielectric-dependent hybrid": 5.29, "that hybrid with spin–orbit coupling": 5.264}, "structure_before_relaxing_A": {"symbols": ["O", "O", "O", "O", "O", "O", "O", "O", "O", "O", "O", "O", "Zr", "Zr", "Zr", "Zr", "Ba", "Ba", "Ba", "Ba"], "cell": [[5.842, 0.0, 0.0], [0.0, 5.842, 0.0], [0.0, 0.0, 8.50037]], "positions": [[1.31445, 1.60655, -0.212518], [4.23545, 1.31445, 0.212518], [1.60655, 4.52755, -0.212518], [4.52755, 4.23545, 0.212518], [0.292089, 0.0, 2.125092], [2.628911, 2.921, 2.125092], [1.60655, 1.31445, 4.462703], [4.52755, 1.60655, 4.037667], [1.31445, 4.23545, 4.462703], [4.23545, 4.52755, 4.037667], [-0.292089, 0.0, 6.375277], [3.213089, 2.921, 6.375277], [0.0, 0.0, 0.0], [2.921, 2.921, 0.0], [0.0, 0.0, 4.250185], [2.921, 2.921, 4.250185], [2.921, 0.0, 2.125092], [0.0, 2.921, 2.125092], [2.921, 0.0, 6.375277], [0.0, 2.921, 6.375277]]}, "structure_after_relaxing_A": {"symbols": ["O", "O", "O", "O", "O", "O", "O", "O", "O", "O", "O", "O", "Zr", "Zr", "Zr", "Zr", "Ba", "Ba", "Ba", "Ba"], "cell": [[5.842, 0.0, 0.0], [0.0, 5.842, 0.0], [0.0, -0.000636, 8.507556]], "positions": [[1.304747, 1.615601, 8.508564], [4.225747, 1.304763, -0.001008], [1.616253, 4.536601, 8.508564], [4.537253, 4.225763, -0.001008], [-0.001619, -0.000159, 2.126889], [2.922619, 2.920841, 2.126889], [1.616253, 1.304445, 4.25277], [4.537253, 1.615919, 4.254786], [1.304747, 4.225445, 4.25277], [4.225747, 4.536919, 4.254786], [5.843619, -0.000477, 6.380667], [2.919381, 2.920523, 6.380667], [-0.0, 0.0, -0.0], [2.921, 2.921, 0.0], [0.0, -0.000318, 4.253778], [2.921, 2.920682, 4.253778], [2.920461, -0.000159, 2.126889], [0.000539, 2.920841, 2.126889], [2.921539, -0.000477, 6.380667], [-0.000539, 2.920523, 6.380667]]}}, {"material": "SrSnO₃", "is_an_ordered_model_of_an_alloy": false, "strains_along_the_cell_vectors_in_the_plane_percent": [2.08, 2.08], "principal_strains_in_the_plane_percent": [2.08, 2.08], "strain_along_the_growth_percent": -1.52, "mean_bonds_A": {"Sn–O": 2.078}, "mean_B_O_B_angles_degrees": {"in the plane": 159.9, "across the plane": 155.3}, "electronic_permittivity_r2scan": 4.06, "share_of_exact_exchange": 0.246, "orbitals_of_the_edges_r2scan": {"valence": {"O 2p": 0.992, "Sr 4p": 0.005}, "conduction": {"O 2s": 0.223, "O 2p": 0.232, "Sn 5s": 0.447, "Sr 4s": 0.007, "Sr 5s": 0.091}}, "gap_eV": {"r²SCAN": 2.355, "HSE06": 3.242, "dielectric-dependent hybrid": 3.923, "that hybrid with spin–orbit coupling": 3.928}, "structure_before_relaxing_A": {"symbols": ["O", "O", "O", "O", "O", "O", "O", "O", "O", "O", "O", "O", "Sn", "Sn", "Sn", "Sn", "Sr", "Sr", "Sr", "Sr"], "cell": [[5.842, 0.0, 0.0], [0.0, 5.842, 0.0], [0.0, 0.0, 7.99467]], "positions": [[1.31445, 1.60655, -0.199855], [4.23545, 1.31445, 0.199855], [1.60655, 4.52755, -0.199855], [4.52755, 4.23545, 0.199855], [0.292116, 0.0, 1.998667], [2.628884, 2.921, 1.998667], [1.31445, 1.60655, 4.19719], [4.23545, 1.31445, 3.797479], [1.60655, 4.52755, 4.19719], [4.52755, 4.23545, 3.797479], [-0.292116, 0.0, 5.996002], [3.213116, 2.921, 5.996002], [0.0, 0.0, 0.0], [2.921, 2.921, 0.0], [0.0, 0.0, 3.997335], [2.921, 2.921, 3.997335], [2.921, 0.0, 1.998667], [0.0, 2.921, 1.998667], [2.921, 0.0, 5.996002], [0.0, 2.921, 5.996002]]}, "structure_after_relaxing_A": {"symbols": ["O", "O", "O", "O", "O", "O", "O", "O", "O", "O", "O", "O", "Sn", "Sn", "Sn", "Sn", "Sr", "Sr", "Sr", "Sr"], "cell": [[5.842, 0.0, 0.0], [0.0, 5.842, 0.0], [0.0, 0.0, 7.97135]], "positions": [[1.309164, 1.609281, 7.673696], [4.230164, 1.311719, 0.297654], [1.611836, 4.530281, 7.673696], [4.532836, 4.232719, 0.297654], [0.426843, 0.092197, 1.992838], [2.494157, 3.013197, 1.992838], [1.309164, 1.609281, 4.28333], [4.230164, 1.311719, 3.688021], [1.611836, 4.530281, 4.28333], [4.532836, 4.232719, 3.688021], [5.415157, -0.092197, 5.978513], [3.347843, 2.828803, 5.978513], [-0.0, 0.0, 0.0], [2.921, 2.921, 0.0], [0.0, 0.0, 3.985675], [2.921, 2.921, 3.985675], [2.952897, -0.149087, 1.992838], [-0.031897, 2.771913, 1.992838], [2.889103, 0.149087, 5.978513], [0.031897, 3.070087, 5.978513]]}}], "superlattice": {"thicknesses_A": {"BaZrO₃": 23.4, "SrSnO₃": 25.9}, "atoms_held": [1, 3, 6, 8, 11, 14, 17, 20, 23, 26, 29, 31, 34, 36, 39, 42, 45, 48, 51, 53, 56, 59, 63, 66, 70, 73, 76, 79, 82, 85, 89, 92, 95, 98, 102, 105, 108, 111, 115, 118], "structure_before_relaxing_A": {"symbols": ["O", "O", "O", "O", "O", "O", "O", "O", "O", "O", "O", "O", "O", "O", "O", "O", "O", "O", "O", "O", "O", "O", "O", "O", "O", "O", "O", "O", "O", "O", "O", "O", "O", "Zr", "Zr", "Zr", "Zr", "Zr", "Zr", "Zr", "Zr", "Zr", "Zr", "Zr", "Ba", "Ba", "Ba", "Ba", "Ba", "Ba", "Ba", "Ba", "Ba", "Ba", "Ba", "O", "O", "O", "O", "O", "O", "O", "O", "O", "O", "O", "O", "O", "O", "O", "O", "O", "O", "O", "O", "O", "O", "O", "O", "O", "O", "O", "O", "O", "O", "O", "O", "O", "O", "O", "O", "O", "O", "O", "Sn", "Sn", "Sn", "Sn", "Sn", "Sn", "Sn", "Sn", "Sn", "Sn", "Sn", "Sn", "Sn", "Sr", "Sr", "Sr", "Sr", "Sr", "Sr", "Sr", "Sr", "Sr", "Sr", "Sr", "Sr", "Sr"], "cell": [[5.842, 0.0, 0.0], [0.0, 5.842, 0.0], [0.0, -0.001749, 49.302666]], "positions": [[1.304747, 1.616237, 0.001008], [1.304747, 1.615601, 8.508564], [1.304747, 1.614965, 17.01612], [4.225747, 1.304127, 8.506548], [4.225747, 1.303491, 17.014104], [1.616253, 4.537237, 0.001008], [1.616253, 4.536601, 8.508564], [1.616253, 4.535965, 17.01612], [4.537253, 4.225127, 8.506548], [4.537253, 4.224491, 17.014104], [5.840381, 5.841841, 2.126889], [5.840381, 5.841205, 10.634445], [5.840381, 5.840569, 19.142001], [2.922619, 2.920841, 2.126889], [2.922619, 2.920205, 10.634445], [2.922619, 2.919569, 19.142001], [1.616253, 1.304445, 4.25277], [1.616253, 1.303809, 12.760326], [1.616253, 1.303173, 21.267882], [4.537253, 1.615919, 4.254786], [4.537253, 1.615283, 12.762342], [4.537253, 1.614647, 21.269898], [1.304747, 4.225445, 4.25277], [1.304747, 4.224809, 12.760326], [1.304747, 4.224173, 21.267882], [4.225747, 4.536919, 4.254786], [4.225747, 4.536283, 12.762342], [4.225747, 4.535647, 21.269898], [0.001619, 5.841523, 6.380667], [0.001619, 5.840887, 14.888223], [2.919381, 2.920523, 6.380667], [2.919381, 2.919887, 14.888223], [2.919381, 2.919251, 23.395779], [-0.0, -0.0, -0.0], [-0.0, 5.841364, 8.507556], [-0.0, 5.840728, 17.015112], [2.921, 2.920364, 8.507556], [2.921, 2.919728, 17.015112], [-0.0, 5.841682, 4.253778], [-0.0, 5.841046, 12.761334], [-0.0, 5.84041, 21.26889], [2.921, 2.920682, 4.253778], [2.921, 2.920046, 12.761334], [2.921, 2.91941, 21.26889], [2.920461, 5.841841, 2.126889], [2.920461, 5.841205, 10.634445], [2.920461, 5.840569, 19.142001], [0.000539, 2.920841, 2.126889], [0.000539, 2.920205, 10.634445], [0.000539, 2.919569, 19.142001], [2.921539, 5.841523, 6.380667], [2.921539, 5.840887, 14.888223], [5.841461, 2.920523, 6.380667], [5.841461, 2.919887, 14.888223], [5.841461, 2.919251, 23.395779], [1.309164, 1.607532, 25.090962], [1.309164, 1.607532, 33.062312], [1.309164, 1.607532, 41.033662], [4.230164, 1.30997, 25.68627], [4.230164, 1.30997, 33.65762], [4.230164, 1.30997, 41.62897], [4.230164, 1.311719, 0.297654], [1.611836, 4.528532, 25.090962], [1.611836, 4.528532, 33.062312], [1.611836, 4.528532, 41.033662], [4.532836, 4.23097, 25.68627], [4.532836, 4.23097, 33.65762], [4.532836, 4.23097, 41.62897], [4.532836, 4.232719, 0.297654], [0.426843, 0.090448, 27.381454], [0.426843, 0.090448, 35.352804], [0.426843, 0.090448, 43.324154], [2.494157, 3.011448, 27.381454], [2.494157, 3.011448, 35.352804], [2.494157, 3.011448, 43.324154], [1.309164, 1.607532, 29.671946], [1.309164, 1.607532, 37.643296], [1.309164, 1.607532, 45.614646], [4.230164, 1.30997, 29.076637], [4.230164, 1.30997, 37.047987], [4.230164, 1.30997, 45.019337], [1.611836, 4.528532, 29.671946], [1.611836, 4.528532, 37.643296], [1.611836, 4.528532, 45.614646], [4.532836, 4.23097, 29.076637], [4.532836, 4.23097, 37.047987], [4.532836, 4.23097, 45.019337], [5.415157, 5.748054, 23.395779], [5.415157, 5.748054, 31.367129], [5.415157, 5.748054, 39.338479], [5.415157, 5.748054, 47.309829], [3.347843, 2.827054, 31.367129], [3.347843, 2.827054, 39.338479], [3.347843, 2.827054, 47.309829], [-0.0, 5.840251, 25.388616], [-0.0, 5.840251, 33.359966], [-0.0, 5.840251, 41.331316], [2.921, 2.919251, 25.388616], [2.921, 2.919251, 33.359966], [2.921, 2.919251, 41.331316], [2.921, 2.921, -0.0], [-0.0, 5.840251, 29.374291], [-0.0, 5.840251, 37.345641], [-0.0, 5.840251, 45.316991], [2.921, 2.919251, 29.374291], [2.921, 2.919251, 37.345641], [2.921, 2.919251, 45.316991], [2.952897, 5.691164, 27.381454], [2.952897, 5.691164, 35.352804], [2.952897, 5.691164, 43.324154], [5.810103, 2.770164, 27.381454], [5.810103, 2.770164, 35.352804], [5.810103, 2.770164, 43.324154], [2.889103, 0.147338, 23.395779], [2.889103, 0.147338, 31.367129], [2.889103, 0.147338, 39.338479], [2.889103, 0.147338, 47.309829], [0.031897, 3.068338, 31.367129], [0.031897, 3.068338, 39.338479], [0.031897, 3.068338, 47.309829]]}, "structure_after_relaxing_A": {"symbols": ["O", "O", "O", "O", "O", "O", "O", "O", "O", "O", "O", "O", "O", "O", "O", "O", "O", "O", "O", "O", "O", "O", "O", "O", "O", "O", "O", "O", "O", "O", "O", "O", "O", "Zr", "Zr", "Zr", "Zr", "Zr", "Zr", "Zr", "Zr", "Zr", "Zr", "Zr", "Ba", "Ba", "Ba", "Ba", "Ba", "Ba", "Ba", "Ba", "Ba", "Ba", "Ba", "O", "O", "O", "O", "O", "O", "O", "O", "O", "O", "O", "O", "O", "O", "O", "O", "O", "O", "O", "O", "O", "O", "O", "O", "O", "O", "O", "O", "O", "O", "O", "O", "O", "O", "O", "O", "O", "O", "O", "Sn", "Sn", "Sn", "Sn", "Sn", "Sn", "Sn", "Sn", "Sn", "Sn", "Sn", "Sn", "Sn", "Sr", "Sr", "Sr", "Sr", "Sr", "Sr", "Sr", "Sr", "Sr", "Sr", "Sr", "Sr", "Sr"], "cell": [[5.842, 0.0, 0.0], [0.0, 5.842, 0.0], [0.0, -0.001749, 49.302666]], "positions": [[1.391032, 1.575497, -0.150104], [1.304747, 1.615601, 8.508564], [1.305866, 1.615044, 16.987695], [4.225747, 1.304127, 8.506548], [4.236426, 1.317879, 17.033167], [1.5635, 4.475976, -0.155892], [1.616253, 4.536601, 8.508564], [1.610903, 4.534299, 16.990746], [4.537253, 4.225127, 8.506548], [4.524364, 4.238946, 17.037556], [5.97914, 5.850688, 2.143485], [5.840381, 5.841205, 10.634445], [5.908563, 5.838105, 19.143018], [2.778151, 2.938312, 2.127586], [2.922619, 2.920205, 10.634445], [2.847337, 2.906918, 19.141779], [1.599509, 1.324288, 4.319174], [1.616253, 1.303809, 12.760326], [1.648133, 1.263571, 21.406328], [4.508399, 1.590449, 4.200681], [4.537253, 1.615283, 12.762342], [4.562123, 1.636318, 21.141056], [1.320862, 4.24427, 4.322823], [1.304747, 4.224809, 12.760326], [1.297659, 4.21602, 21.319879], [4.253029, 4.511331, 4.203254], [4.225747, 4.536283, 12.762342], [4.189195, 4.566498, 21.203775], [-0.032751, 5.848257, 6.385393], [0.001619, 5.840887, 14.888223], [2.953887, 2.925424, 6.37749], [2.919381, 2.919887, 14.888223], [3.115877, 2.8775, 23.352879], [-0.011984, 0.025472, 0.036367], [0.0, 5.841364, 8.507556], [0.005365, 5.845261, 17.013616], [2.921, 2.920364, 8.507556], [2.914177, 2.922446, 17.013649], [0.010437, 5.843656, 4.262378], [0.0, 5.841046, 12.761334], [-0.008453, 5.842749, 21.26307], [2.910136, 2.92298, 4.252758], [2.921, 2.920046, 12.761334], [2.93393, 2.920015, 21.262535], [2.928247, 5.845282, 2.134441], [2.920461, 5.841205, 10.634445], [2.921035, 5.849171, 19.147883], [-0.007214, 2.927575, 2.136906], [0.000539, 2.920205, 10.634445], [0.000243, 2.933654, 19.122521], [2.924677, 5.837195, 6.37994], [2.921539, 5.840887, 14.888223], [5.83783, 2.915931, 6.380384], [5.841461, 2.919887, 14.888223], [5.856695, 2.920271, 23.351531], [1.379104, 1.535719, 25.18974], [1.309164, 1.607532, 33.062312], [1.308109, 1.609308, 41.034006], [4.270216, 1.313877, 25.609117], [4.230164, 1.30997, 33.65762], [4.229776, 1.30883, 41.631574], [4.288063, 1.397889, 0.199304], [1.640371, 4.52494, 25.131002], [1.611836, 4.528532, 33.062312], [1.613618, 4.530099, 41.032457], [4.527078, 4.231198, 25.629923], [4.532836, 4.23097, 33.65762], [4.535237, 4.230152, 41.631221], [4.465376, 4.301357, 0.193514], [0.399195, 0.051871, 27.385802], [0.426843, 0.090448, 35.352804], [0.427684, 0.090476, 43.320811], [2.525103, 3.008081, 27.382025], [2.494157, 3.011448, 35.352804], [2.497428, 3.016233, 43.325186], [1.302294, 1.609157, 29.654823], [1.309164, 1.607532, 37.643296], [1.301352, 1.619707, 45.610366], [4.225452, 1.298068, 29.069873], [4.230164, 1.30997, 37.047987], [4.218927, 1.297839, 45.037668], [1.616283, 4.525705, 29.671853], [1.611836, 4.528532, 37.643296], [1.626649, 4.540685, 45.617157], [4.542767, 4.214249, 29.08487], [4.532836, 4.23097, 37.047987], [4.54682, 4.216205, 45.041566], [5.580658, 5.829865, 23.358974], [5.415453, 5.748804, 31.368086], [5.415157, 5.748054, 39.338479], [5.499802, 5.791801, 47.297851], [3.34716, 2.817612, 31.367947], [3.347843, 2.827054, 39.338479], [3.300926, 2.849271, 47.315944], [0.027787, 5.810021, 25.383971], [0.0, 5.840251, 33.359966], [0.000651, 5.84018, 41.329305], [2.925839, 2.897978, 25.386382], [2.921, 2.919251, 33.359966], [2.921432, 2.919438, 41.332332], [2.934552, 2.944858, 0.042249], [-0.00354, 5.831638, 29.376024], [0.0, 5.840251, 37.345641], [0.008293, 5.837008, 45.308885], [2.926732, 2.916924, 29.375095], [2.921, 2.919251, 37.345641], [2.917432, 2.917284, 45.321885], [2.945951, 5.700695, 27.34965], [2.952897, 5.691164, 35.352804], [2.955992, 5.687804, 43.328552], [5.826319, 2.76424, 27.386933], [5.810103, 2.770164, 35.352804], [5.810354, 2.767609, 43.327964], [2.948726, 0.034558, 23.362951], [2.887632, 0.146637, 31.363816], [2.889103, 0.147338, 39.338479], [2.922472, 0.128127, 47.322244], [0.033401, 3.06544, 31.365569], [0.031897, 3.068338, 39.338479], [0.016774, 3.040498, 47.322669]]}}, "run_times": ["r²SCAN relaxation of a strained layer in the DFT code, 4 runs (20 atoms): 25 to 56 s each on 16 vCPUs (AMD EPYC, Intel Xeon).", "r²SCAN bands and permittivity of a strained layer in the DFT code, 2 runs (20 atoms): 79 to 230 s each on 16 vCPUs (AMD EPYC, Intel Xeon).", "r²SCAN, HSE06, dielectric-dependent hybrid and spin–orbit levels of a strained layer in the DFT code, 2 runs (20 atoms): 102 to 224 s each on 16 vCPUs (AMD EPYC).", "r²SCAN relaxation of the superlattice (120 atoms): 141 s on 16 vCPUs (AMD EPYC)."]}